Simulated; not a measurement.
{"material": "amorphous SiO₂/largely crystalline HfO₂ with an oxide layer of 75% Sr and 25% Mg", "family": "dipole layers between amorphous silica and largely crystalline hafnia", "design": {"dopant": "Mg", "codopant": "Sr", "share": 75}, "added_cations_1e14_per_cm2": {"Mg": 1.81, "Sr": 5.44}, "method": "Learned potentials made this structure. NEP89 quenched the two films, and PET-MAD relaxed them, and then, with every mass set to 25 u, melted the middle of the stack at 5000 K, held it at 3200 K for 4.5 ps, cooled it to 1400 K in 9 ps and then to 100 K, and relaxed it. r²SCAN at 500 eV (PAW, Γ point, dipole correction) then relaxed it for up to 12 steps, towards 0.12 eV/Å. Atoms tagged 0 stayed where the potentials put them, and those tagged 2 moved as one body. The undoped stacks' and crystalline oxides' values were calculated beforehand in the DFT code, with the same PAW files. A threshold shift is the vacuum step of a blank, which is the same stack with a layer of HfO₂, less this stack's.", "check_against_measurements": "This method missed its check: for six elements, differences between mean shifts were 0.32 V off, where 0.25 was allowed and predicting no change gives 0.44. That supports a large change's direction, and not its size. The other quantities are unchecked. Measured with Sr alone, in other stacks: the most negative of five caps of unknown dose (Kirsch et al., Applied Physics Letters, 2008), whose shifts were 0.25 to 0.6 V in size (Sivasubramani et al., VLSI Symposium 2007).", "limits": "There is no silicon channel, gate metal or fixed charge, and the layer was put at the interface by hand. The potentials have no explicit long-range electrostatics. PET-MAD's energies favour large dipoles more than r²SCAN's do, so it probably exaggerates differences between layers. The slab's free faces can set its gap. The melt's height is fixed by an assumed volume for each oxide, which the added thickness mostly repeats.", "note": "This is one small glass. Its step scatters from glass to glass by 0.6 to 1.2 V, depending on the layer, so only the mean of many is a prediction. A state's shares are as the DFT code divides it among the atoms, and another division would give other shares.", "zero_of_the_shifts": "The blank only adds HfO₂ to HfO₂, which should shift nothing, yet its vacuum step lies 0.26 ± 0.05 V from that of the stack with no layer, for an unknown cause. So the zero of these shifts is unsure by about that much, and those from the blank were mostly more negative than the measured ones.", "threshold_shift_of_all_cells_V": {"mean": -1.016, "standard_error": 0.078, "cells": 127, "mean_from_the_stack_with_no_layer": -0.744}, "r2SCAN": {"vacuum_step_hafnia_less_silica_eV": -1.413, "slab_gap_eV": 3.399, "highest_filled_state_shares": {"O": 0.91, "Si": 0.0, "Hf": 0.0, "Sr": 0.08, "Mg": 0.0}, "lowest_empty_state_shares": {"O": 0.39, "Si": 0.0, "Hf": 0.6, "Sr": 0.0, "Mg": 0.0}, "threshold_shift_V": -0.195, "largest_force_left_eV_per_angstrom": 0.094, "dopants": {"Mg": {"effective_coordination_number": 3.83, "oxygen_bond_angstrom": 1.992, "share_of_its_oxygens_on_Si": 0.75, "share_of_its_oxygens_on_Hf": 0.38}, "Sr": {"effective_coordination_number": 5.36, "oxygen_bond_angstrom": 2.562, "share_of_its_oxygens_on_Si": 0.6, "share_of_its_oxygens_on_Hf": 0.56}}, "Si_O_Si_bridges": 40, "oxygens_on_one_Si": 16, "O_O_bonds": 0}, "structure_from_the_learned_potentials": {"cell_angstrom": [10.5, 10.5, 29.0], "elements": "O O O Si O Si O Si O O O Si Si O Si O Si O O Si O O O Si Si O O O Si Si O Si O Si O Si O Si O Si O O Si O Si O O O O Si O O O O O O O O O O Si O Si O Si O O O O O Si O Hf Hf O Hf O O O O O O Hf O Hf Hf O Hf O Hf O O O O O Hf Hf Hf O O Hf O Hf O O O O Hf Hf O O O Hf O O O Hf O O Hf O O O Hf O O O O O O Hf O Hf O O O Hf O O Hf O O Hf O O O Sr Mg O Sr Sr Sr O Sr O Sr O Mg O O", "tags": "1110100110100011111010010000001110010101011001001011010100111100100011102221121221221211112211121112121211212121221211222122212121112122121212211111111111111111", "positions_angstrom": [[2.898, 5.448, 10.016], [1.574, 8.897, 17.833], [4.617, 0.476, 9.97], [3.048, 6.274, 8.583], [6.005, 6.408, 10.259], [3.704, 4.766, 6.118], [3.866, 1.414, 7.628], [7.097, 8.914, 11.228], [3.454, 5.399, 14.708], [5.513, 8.206, 5.503], [1.262, 8.696, 15.151], [8.765, 9.824, 6.436], [5.03, 0.634, 8.445], [2.208, 0.648, 5.679], [6.758, 4.942, 16.49], [7.917, 10.36, 11.348], [5.696, 7.491, 9.091], [10.206, 9.607, 9.888], [8.796, 1.888, 9.863], [8.962, 6.721, 6.627], [10.434, 6.899, 13.6], [8.94, 5.704, 7.907], [10.147, 10.12, 5.592], [2.864, 4.156, 13.79], [7.987, 1.631, 8.422], [7.657, 6.452, 5.656], [0.04, 3.918, 9.064], [5.44, 9.821, 7.554], [5.764, 9.775, 5.947], [8.961, 4.293, 8.703], [1.282, 4.172, 13.903], [9.423, 9.506, 11.311], [0.207, 2.688, 11.5], [3.611, 1.467, 6.028], [2.461, 5.691, 5.515], [10.38, 7.785, 14.906], [8.666, 0.412, 7.626], [7.312, 4.221, 13.601], [1.766, 6.825, 7.762], [0.906, 10.428, 9.18], [6.324, 6.992, 7.701], [7.914, 4.525, 9.98], [3.618, 4.113, 10.7], [6.371, 1.542, 8.495], [6.106, 6.777, 6.095], [8.92, 4.198, 13.619], [8.414, 3.063, 7.773], [5.112, 5.533, 5.692], [6.385, 8.792, 9.752], [1.471, 6.856, 6.153], [8.546, 8.087, 11.284], [0.644, 1.496, 8.961], [4.819, 0.511, 5.351], [3.486, 0.933, 12.28], [8.879, 8.308, 7.032], [5.234, 4.005, 10.41], [3.632, 4.993, 7.738], [3.628, 3.132, 5.706], [3.45, 4.458, 12.295], [5.322, 4.162, 16.57], [10.378, 2.504, 9.962], [10.274, 10.072, 12.506], [1.202, 9.896, 6.098], [1.726, 8.403, 5.618], [6.525, 4.95, 10.706], [1.096, 9.805, 7.702], [4.09, 7.516, 8.782], [7.354, 10.024, 5.619], [6.724, 5.112, 12.325], [3.03, 2.648, 10.313], [3.282, 1.048, 10.722], [10.402, 6.494, 5.885], [4.113, 9.254, 23.215], [9.37, 9.249, 23.227], [5.26, 0.501, 23.649], [2.687, 9.272, 19.46], [2.553, 3.516, 17.152], [0.334, 2.249, 21.83], [2.494, 0.602, 16.172], [5.586, 5.753, 21.83], [5.256, 4.004, 23.644], [4.208, 9.553, 18.059], [4.109, 5.751, 23.214], [8.116, 2.25, 21.644], [3.009, 9.108, 16.07], [1.451, 0.501, 22.112], [0.078, 2.499, 18.493], [0.347, 7.186, 18.124], [4.083, 1.796, 18.372], [7.859, 5.603, 19.207], [0.337, 9.251, 21.832], [8.111, 5.753, 21.643], [10.268, 6.741, 16.258], [9.742, 5.815, 19.077], [4.618, 5.648, 18.568], [1.446, 7.5, 22.108], [5.821, 0.663, 18.059], [3.795, 2.084, 16.259], [6.774, 9.224, 17.794], [2.82, 0.506, 23.587], [2.082, 2.428, 19.001], [0.013, 7.496, 23.642], [2.978, 5.948, 19.643], [5.256, 7.502, 23.645], [7.379, 3.868, 19.954], [6.589, 0.3, 19.987], [8.074, 0.502, 23.605], [5.333, 7.722, 18.269], [4.111, 2.251, 23.216], [5.422, 0.97, 16.114], [2.859, 5.748, 21.625], [6.84, 6.492, 17.247], [1.447, 3.999, 22.109], [2.865, 9.262, 21.627], [2.001, 4.116, 19.976], [5.591, 9.254, 21.835], [8.731, 2.211, 19.389], [6.951, 7.439, 19.834], [2.816, 4.003, 23.583], [9.368, 2.247, 23.226], [0.331, 5.748, 21.826], [3.463, 2.772, 14.414], [8.071, 7.502, 23.6], [6.701, 4.002, 22.126], [0.013, 3.998, 23.644], [7.631, 1.568, 17.921], [2.864, 2.249, 21.626], [1.849, 0.563, 19.867], [2.817, 7.503, 23.577], [2.043, 6.018, 17.835], [8.058, 9.411, 19.568], [9.347, 0.371, 19.728], [9.365, 5.747, 23.226], [9.269, 8.481, 18.231], [8.07, 4.0, 23.6], [8.12, 9.259, 21.644], [3.611, 5.315, 16.714], [0.017, 0.498, 23.647], [1.539, 7.502, 19.981], [6.706, 0.502, 22.129], [4.189, 7.337, 16.574], [5.59, 2.252, 21.836], [6.701, 7.502, 22.127], [10.244, 1.653, 15.054], [8.006, 4.37, 17.334], [4.051, 9.197, 14.483], [4.962, 7.077, 13.578], [10.438, 5.129, 12.923], [4.069, 7.739, 19.824], [10.283, 0.13, 16.766], [5.466, 0.498, 13.499], [1.528, 0.697, 13.655], [6.903, 5.244, 14.885], [8.984, 1.715, 12.96], [6.075, 8.769, 12.426], [10.272, 3.807, 15.948], [2.175, 10.466, 10.184], [8.1, 8.05, 16.68], [9.126, 8.784, 15.256], [6.755, 2.731, 13.592]]}, "structure_after_r2SCAN": {"cell_angstrom": [10.5, 10.5, 29.0], "elements": "O O O Si O Si O Si O O O Si Si O Si O Si O O Si O O O Si Si O O O Si Si O Si O Si O Si O Si O Si O O Si O Si O O O O Si O O O O O O O O O O Si O Si O Si O O O O O Si O Hf Hf O Hf O O O O O O Hf O Hf Hf O Hf O Hf O O O O O Hf Hf Hf O O Hf O Hf O O O O Hf Hf O O O Hf O O O Hf O O Hf O O O Hf O O O O O O Hf O Hf O O O Hf O O Hf O O Hf O O O Sr Mg O Sr Sr Sr O Sr O Sr O Mg O O", "tags": "1110100110100011111010010000001110010101011001001011010100111100100011102221121221221211112211121112121211212121221211222122212121112122121212211111111111111111", "positions_angstrom": [[2.915, 5.398, 10.009], [1.532, 8.345, 17.727], [4.603, 0.428, 9.962], [3.048, 6.274, 8.583], [5.957, 6.31, 10.27], [3.704, 4.766, 6.118], [3.866, 1.414, 7.628], [7.11, 8.733, 11.232], [3.49, 5.024, 14.627], [5.513, 8.206, 5.503], [1.23, 8.2, 15.066], [8.765, 9.824, 6.436], [5.03, 0.634, 8.445], [2.208, 0.648, 5.679], [6.725, 4.411, 16.402], [7.942, 10.174, 11.342], [5.687, 7.421, 9.105], [10.169, 9.497, 9.801], [8.78, 1.865, 9.874], [8.962, 6.721, 6.627], [10.502, 6.396, 13.443], [8.94, 5.704, 7.907], [10.147, 10.12, 5.592], [2.902, 3.764, 13.735], [7.987, 1.631, 8.422], [7.657, 6.452, 5.656], [0.04, 3.918, 9.064], [5.44, 9.821, 7.554], [5.764, 9.775, 5.947], [8.961, 4.293, 8.703], [1.329, 3.715, 13.917], [9.423, 9.297, 11.226], [0.1, 2.856, 11.505], [3.611, 1.467, 6.028], [2.461, 5.691, 5.515], [10.382, 7.239, 14.771], [8.666, 0.412, 7.626], [7.294, 3.903, 13.514], [1.766, 6.825, 7.762], [0.873, 10.376, 9.182], [6.324, 6.992, 7.701], [7.896, 4.486, 9.952], [3.592, 4.0, 10.627], [6.371, 1.542, 8.495], [6.106, 6.777, 6.095], [8.895, 3.857, 13.61], [8.414, 3.063, 7.773], [5.112, 5.533, 5.692], [6.366, 8.713, 9.773], [1.471, 6.856, 6.153], [8.544, 7.891, 11.195], [0.628, 1.458, 9.066], [4.819, 0.511, 5.351], [3.404, 0.813, 12.241], [8.879, 8.308, 7.032], [5.204, 3.895, 10.319], [3.632, 4.993, 7.738], [3.628, 3.132, 5.706], [3.43, 4.202, 12.242], [5.3, 3.622, 16.495], [10.341, 2.524, 9.975], [10.316, 9.804, 12.41], [1.202, 9.896, 6.098], [1.726, 8.403, 5.618], [6.489, 4.83, 10.668], [1.096, 9.805, 7.702], [4.09, 7.516, 8.782], [7.354, 10.024, 5.619], [6.698, 4.873, 12.289], [2.975, 2.546, 10.234], [3.238, 0.962, 10.685], [10.402, 6.494, 5.885], [4.073, 8.656, 23.104], [9.33, 8.652, 23.116], [5.22, -0.097, 23.538], [2.639, 8.694, 19.359], [2.552, 2.996, 17.104], [0.294, 1.651, 21.72], [2.49, 0.112, 16.15], [5.545, 5.155, 21.719], [5.216, 3.406, 23.533], [4.174, 9.027, 17.995], [4.069, 5.153, 23.104], [8.076, 1.652, 21.533], [2.98, 8.601, 16.003], [1.411, -0.097, 22.002], [0.064, 1.888, 18.397], [0.306, 6.638, 17.992], [4.1, 1.261, 18.298], [7.829, 5.026, 19.104], [0.297, 8.653, 21.721], [8.071, 5.155, 21.533], [10.28, 6.186, 16.119], [9.703, 5.261, 18.942], [4.568, 5.1, 18.465], [1.406, 6.902, 21.998], [5.801, 0.094, 17.952], [3.801, 1.599, 16.199], [6.728, 8.656, 17.676], [2.78, -0.092, 23.477], [2.075, 1.847, 18.903], [-0.027, 6.898, 23.531], [2.912, 5.363, 19.526], [5.216, 6.904, 23.535], [7.372, 3.273, 19.83], [6.546, -0.288, 19.882], [8.034, -0.096, 23.495], [5.292, 7.171, 18.198], [4.07, 1.653, 23.106], [5.43, 0.484, 16.024], [2.819, 5.15, 21.515], [6.801, 5.931, 17.198], [1.407, 3.401, 21.999], [2.825, 8.664, 21.516], [1.932, 3.533, 19.87], [5.551, 8.656, 21.725], [8.728, 1.612, 19.303], [6.916, 6.87, 19.746], [2.776, 3.405, 23.472], [9.328, 1.649, 23.116], [0.291, 5.15, 21.716], [3.565, 2.412, 14.389], [8.031, 6.904, 23.49], [6.661, 3.404, 22.015], [-0.027, 3.4, 23.534], [7.673, 0.918, 17.828], [2.823, 1.651, 21.515], [1.828, -0.018, 19.774], [2.777, 6.905, 23.467], [2.007, 5.482, 17.706], [8.022, 8.839, 19.457], [9.32, -0.221, 19.698], [9.325, 5.15, 23.115], [9.226, 7.928, 18.1], [8.03, 3.403, 23.489], [8.08, 8.661, 21.534], [3.595, 4.801, 16.608], [-0.023, -0.1, 23.536], [1.475, 6.914, 19.869], [6.665, -0.095, 22.019], [4.16, 6.852, 16.492], [5.55, 1.654, 21.726], [6.66, 6.904, 22.016], [10.278, 1.175, 14.968], [7.98, 3.81, 17.211], [3.913, 8.839, 14.355], [4.877, 6.763, 13.394], [10.499, 4.564, 12.774], [4.001, 7.156, 19.722], [10.212, -0.378, 16.654], [5.417, 0.273, 13.394], [1.608, 0.092, 13.672], [6.83, 4.832, 14.828], [9.036, 1.438, 12.924], [6.113, 8.546, 12.443], [10.3, 3.34, 15.898], [2.156, 10.35, 10.16], [8.054, 7.486, 16.542], [9.1, 8.209, 15.118], [6.744, 2.409, 13.429]]}, "run_times": ["melt and quench of 2 cells with the learned potential PET-MAD, 64 runs (160 atoms): 2,063 to 6,401 s each on 4 vCPUs (AMD EPYC, Intel Xeon).", "r²SCAN relaxation, 127 runs (160 atoms): 87 to 799 s each on 16 vCPUs (AMD EPYC, Intel Xeon).", "HSE06 single point, 4 runs (160 atoms): 402 to 529 s each on 16 vCPUs (AMD EPYC)."]}